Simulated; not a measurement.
{"formula": "Ba2As", "space_group": "I4/mmm", "property": "surface energy and work function", "of": {"face": "(0 0 1)", "termination": "half a plane of Ba, with As at 2.38 Å beneath it as cut"}, "method": {"name": "r²SCAN+rVV10 on a slab", "program": "dft", "known_error": "In our r²SCAN tests on four faces of Fe and Ni, work functions were 0.25 to 1.0 eV too low, and Fe's mean surface energy matched measurement; other magnets' are untested."}, "notes": ["The slab was started in the crystal's magnetic order, and no other was tried at the face.", "The surface stress is rough: in our test on one face of a metal, it went from 0.8 to 1.9 N/m with the mesh and the thickness.", "The cut leaves half of one plane on each side, and a face that ends in a whole plane can have very different values.", "The cut breaks 16.2 Ba–As (3.44 Å) bonds per nm², for the two new faces together.", "The slab is bare and stoichiometric. A learned potential (PET-OMat) chose its cut and starting positions, from which r²SCAN+rVV10 relaxed it. A reconstruction may have been missed, and no other thickness was tried."], "caution": "Some of these results are doubtful; see the notes after them.", "values": {"surface_energy_J_per_m2": 0.52, "work_function_eV": 2.61, "tensile_surface_stress_averaged_over_directions_N_per_m": 1.8, "outer_atoms_move_out_from_slab_middle_A": {"Ba": -0.27}}, "structure": {"cell": {"a": 4.972, "c": 17.961}, "sites": [["Ba", "4c", 0, 0.5, 0], ["Ba", "4e", 0, 0, 0.1839], ["As", "4e", 0, 0, 0.3673]], "relaxed_in": "r²SCAN+rVV10", "starting_structure": "a calculated one from the Materials Project", "slab": {"atoms": 12, "thickness_A": 18.0, "surface_cell": {"a": 4.97, "b": 4.97, "gamma": 90.0}}}, "ground_state": {"method": "r²SCAN+rVV10", "program": "dft", "energy_above_hull_meV_per_atom": 65, "magnetic_order": "ferromagnetic", "kind_of_order_is_decided_in_this_method": false}, "notes_on_the_results": {"notes": ["Those differ slightly, which adds to the error of any difference between the runs, and can by itself fail a check.", "Another cut of this face gives 0.5 J/m².", "The remaining notes are on the crystal's structure and ground state.", "The magnetic order is undecided, since the lowest states are too close to rank with confidence. DFT often gives a metal weak moments that the real one lacks, so this one's may not be real."]}, "run_times": {"this_property": ["The learned potential PET-OMat, first guess at the structure, which DFT may not use (6 atoms): 14 s on 4 vCPUs (AMD EPYC).", "The learned potential PET-OMat, screening and relaxations of candidate slabs, 3 runs (at most 96 atoms): from 26 s (1 face) to 3.8 min (12 faces) on 16 vCPUs, summing to 6.2 min.", "r²SCAN+rVV10 relaxation in a fixed cell, 5 runs (spin-polarised, cell with vacuum): from 47 s (12 atoms, 64 k-points, 4 steps) to 6.0 min (36 atoms, 16 k-points, 6 steps) on 16 vCPUs (AMD EPYC), summing to 18 min.", "r²SCAN+rVV10 single point, 7 runs (spin-polarised): from 31 s (6 atoms, 968 k-points) to 5.7 min (36 atoms, 36 k-points, cell with vacuum) on 16 vCPUs (AMD EPYC), summing to 17 min.", "r²SCAN+rVV10 single point (12 atoms, 121 k-points, spin-polarised, cell with vacuum): 1.9 min on 16 vCPUs (AMD EPYC).", "Together these used 12 vCPU-hours.", "These runs were for 5 cuts of its faces together."]}}